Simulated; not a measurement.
{"formula": "HfZrO4", "space_group": "P-4m2", "property": "point defect", "of": {"defect": "interstitial H"}, "method": {"name": "r²SCAN supercell at one k-point, searched from several starting structures in PBEsol, corrected for its size, and set against HSE06's band edges", "program": "VASP 6.6.1, with our DFT code for the band edges and the permittivity, and pydefect 0.10.1 for the correction", "known_error": "Hydrogen's levels were 0.07 eV from measured ones on average in eight semiconductors, though in wide gaps it came out deep where a shallow state is also seen; formation energies were 0.5 eV off for Schottky and Frenkel pairs, nearly all in halides, and a like calculation of neutral oxygen vacancies was 0.8 eV off."}, "notes": ["Charges from +1 to −1 were calculated, in a supercell of 60 atoms whose images lie 9.6 Å apart. There, at one mean-value k-point, away from Γ, VASP relaxed twelve defect structures with PBEsol, and then, with r²SCAN, the best at each charge that the defect held. A relaxation stops, often at its first step in the second functional, once it is predicted to gain under 4 meV more in the first or 8 meV in the second, and that gain is counted. One that runs out of steps may have up to 50 meV left. The size correction (after Kumagai and Oba) uses a static permittivity of 17 to 104 by axis.", "Only its likeliest places were calculated, so a lower one may have been missed. Only the nearest neighbours are listed, so longer bonds may be left out. HSE06 often makes so wide a gap too narrow, by a few tenths of an eV or, in the widest, by over 2 eV, so levels may lie further from one edge or both than is given, and one just inside the true gap may be missed. The edges' error also passes into the formation energies of charged states, and of those with a shallow or localised carrier.", "The remaining notes are on the crystal's structure and ground state.", "The gap in r²SCAN is typically 20 to 30% too narrow, by our tests."], "caution": "Some of these results are doubtful; see the notes after them.", "values": {"host_band_gap_eV": 5.96, "stable_charges": [1, -1], "transition_levels": [{"charges": "+1/-1", "above_valence_band_eV": 3.95, "below_conduction_band_eV": 2.01}], "formation_energy_with_fermi_level_at_valence_band_top_eV": {"+1": -1.7, "-1": 6.21}, "formation_energy_with_fermi_level_in_mid_gap_eV": 1.28, "growth_for_these_energies": {"favours_the_defect": "most", "chemical_potentials_from_elements_at_0_K_eV": {"H": -0.71}, "in_equilibrium_with": ["H₂ gas at 1000 K and 1 bar"]}}, "structure": {"cell": {"a": 3.589, "c": 5.215}, "sites": [["Hf", "1a", 0, 0, 0], ["Zr", "1c", 0.5, 0.5, 0.5], ["O", "2g", 0, 0.5, 0.1951], ["O", "2g", 0, 0.5, 0.6979]], "relaxed_in": "r²SCAN", "starting_structure": "an ordered model of a disordered alloy, made by putting other elements into a structure from the Materials Project or the Crystallography Open Database and relaxing it with the learned potential PET-OMat"}, "ground_state": {"method": "r²SCAN", "program": "our DFT code", "energy_above_hull_meV_per_atom": 38, "magnetic_order": "none"}, "notes_on_the_results": {"notes": ["Aligned by the mean electrostatic potential, HSE06's valence-band top lies 0.69 eV below r²SCAN's, and its conduction-band bottom 0.43 eV above r²SCAN's, whose gap is 4.84 eV with the supercell's settings. These values leave out spin–orbit coupling, which hardly changes the ground state's gap. Unless it is said below, a deep level stays put while those edges move, so its depth changes by that edge's shift.", "The level (+1/−1) takes more than one electron at once (negative U), and there the charge 0 lies 1.30 eV higher with its electron self-trapped (and its self-interaction taken out).", "At a charge of +1, it has 1 O at 0.99 Å. At a charge of −1, it has 2 Zr at 2.08 Å and 7 O at 2.17 to 2.46 Å.", "These further numbers aren't settled. The distortion that traps the electron costs 0.88 eV, so that its light would peak at 4.37 eV.", "With the Fermi level at the valence-band top, the formation energy is 3.55 eV at a charge of 0. By these runs that charge is never stable.", "H₂ is taken as no richer than at 1000 K and 1 bar, and all else is at 0 K. Steam and hydrogen's other gaseous compounds are counted only as solids at 0 K, so in a crystal that hydrogen reduces easily the true formation energy is higher. With the Fermi level less than 1.70 eV above the valence-band top its energy is below zero, so it would form until it had pushed the Fermi level back."]}, "run_times": {"this_property": ["Our DFT code, r²SCAN single point (6 atoms, 150 k-points): 4 s on 4 vCPUs (AMD EPYC).", "Our DFT code, HSE06 single point with band energies (6 atoms, 72 k-points, bands at 2 k-points): 11 s on 16 vCPUs (AMD EPYC).", "Our DFT code, r²SCAN single point with band energies (6 atoms, 256 k-points, bands at 4 k-points): 5 s on 4 vCPUs (AMD EPYC).", "Our DFT code, r²SCAN DFPT Γ-point phonons, permittivity and Born charges with their ground state (6 atoms, 150 k-points, further k-points of its own for the field's response): 18 s on 4 vCPUs (AMD EPYC).", "pydefect, finite-size charge corrections, 20 runs: 2 to 3 s each on 4 vCPUs (AMD EPYC), summing to 45 s.", "Its runs, timed or not, include those on the perfect crystal, and any on an element, but not those behind its hull of competing phases."]}}